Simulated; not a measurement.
{"formula": "Cs3RbCl4", "space_group": "Cmmm", "property": "relaxed structure and formation energy", "method": {"name": "r²SCAN+rVV10", "program": "dft"}, "notes": ["A learned potential took the relaxation's first steps, and DFT finished it. No distortion of lower symmetry was looked for, except any that an order of spins or orbitals brings, so the crystal may be unstable against one.", "The hull is built from a list of measured and predicted phases of these elements, in the same method. Most of those were relaxed by a learned potential and then loosely by DFT, which in a few left the potential's cell as it was.", "A label such as Cs1 counts that element's sites, in the structure's order.", "The formation energy is relative to bcc Cs, bcc Rb and Cl₂ molecules.", "Our list of phases has no other structure of this formula, so none was compared.", "The gap of a halide in r²SCAN+rVV10 is typically 25 to 35% too narrow, by our tests."], "structure": {"cell": {"a": 9.681, "b": 13.668, "c": 4.825}, "sites": [["Cs", "2a", 0, 0, 0], ["Cs", "4f", 0.25, 0.25, 0.5], ["Rb", "2b", 0.5, 0, 0], ["Cl", "4h", 0.2608, 0, 0.5], ["Cl", "4i", 0, 0.2558, 0]], "relaxed_in": "r²SCAN+rVV10", "before_relaxation": {"source": "a calculated one from the Alexandria database", "space_group": "Cmmm", "cell": {"a": 9.88, "b": 13.943, "c": 4.94}, "sites": [["Cs", "2a", 0, 0, 0], ["Cs", "4f", 0.25, 0.25, 0.5], ["Rb", "2b", 0.5, 0, 0], ["Cl", "4h", 0.259, 0, 0.5], ["Cl", "4i", 0, 0.2551, 0]]}}, "values": {"formation_energy_eV_per_atom": -2.291, "energy_above_hull_meV_per_atom": 36, "cohesive_energy_eV_per_atom": 3.34, "band_gap_eV": 5.36, "gap_is_direct": false, "least_direct_gap_eV": 5.41, "density_g_per_cm3": 3.26, "volume_Å3_per_atom": 39.9, "magnetic_order": "none", "dimensions_of_bonding": 3, "is_polar": false, "nearest_neighbours_Å": {"Rb–Cl": 3.34, "Cs–Cl": 3.42}, "neighbours": {"Cs1": "6 Cl (4 at 3.49 and 2 at 3.50 Å) [CsCl₆ octahedron]", "Cs2": "6 Cl at 3.42 Å [CsCl₆ octahedron]", "Rb": "6 Cl at 3.34 Å [RbCl₆ octahedron]", "Cl1": "2 Rb at 3.34 Å and 4 Cs (2 at 3.42 and 2 at 3.49 Å)", "Cl2": "1 Rb at 3.34 Å and 5 Cs (4 at 3.42 and 1 at 3.50 Å)"}, "lowest_mixture_of_other_formulas": [{"formula": "CsCl", "space_group": "Pm-3m", "share_of_atoms": 0.75, "formation_energy_eV_per_atom": -2.341, "structure_is_from": "the Materials Project"}, {"formula": "RbCl", "space_group": "Pm-3m", "share_of_atoms": 0.25, "formation_energy_eV_per_atom": -2.282, "structure_is_from": "the Materials Project"}], "energy_above_that_mixture_meV_per_atom": 36}, "notes_on_the_results": {"notes": ["The RbCl in the mixture lies 5 meV per atom below its usual form, which is in space group Fm-3m (COD 9009736).", "The relaxed crystal is itself among the listed phases, one from Alexandria.", "No moments survive from a start with parallel spins.", "The band gap is indirect, from the zone-boundary point k = (0, 1, 0.5) to Γ. The least direct gap lies at Γ. Here k is in the reciprocal axes of the conventional cell."], "on_the_method": {"known_error": "On compounds with a large volume per atom in our tests, it missed measured formation enthalpies by 0.06 eV per atom and volumes by 1.7% on average. Its competing phases and elements may have used any of our builds. Put on one zero, their energies agreed within 0.13 meV per atom in nine of ten, but about one magnetic run in fifty ended in another state."}}, "run_times": {"relaxation_and_ground_state": ["The learned potential PET-MAD, first guess at the structure, which DFT may not use (8 atoms): 11 s on 4 vCPUs (AMD EPYC).", "r²SCAN+rVV10 single point (8 atoms, 32 k-points, spin-polarised): 16 s on 4 vCPUs (Intel Xeon).", "r²SCAN+rVV10 relaxation (8 atoms, 32 k-points, 5 steps): 11 s on 4 vCPUs (AMD EPYC).", "r²SCAN+rVV10 relaxation (8 atoms, 120 k-points, 2 steps): 7 s on 16 vCPUs (AMD EPYC).", "r²SCAN+rVV10 single point with band energies (8 atoms, 32 k-points, bands at 65 k-points): 7 s on 16 vCPUs (AMD EPYC).", "r²SCAN+rVV10 single point with band energies (8 atoms, 32 k-points, bands at 26 k-points): 22 s on 4 vCPUs (Intel Xeon).", "Together these used 7.7 vCPU-minutes."]}}